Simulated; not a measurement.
{"formula": "PaTe2Cl2", "space_group": "C2/m", "property": "band gap", "method": {"name": "HSE06, without phonons or spin–orbit coupling", "program": "dft", "known_error": "In our tests HSE06 left no gap in two magnets that are measured to have one of about 1 eV or more."}, "notes": ["The calculation keeps the crystal's symmetry, so it could miss a gap that needs orbitals or charges to order, or atoms to pair.", "The remaining notes are on the crystal's structure and ground state.", "Few compounds of Pa have been made, so a missing competing phase is likelier than usual.", "A partly filled 5f shell has several states in r²SCAN, and a calculation can end in one that is up to 0.1 eV per atom above the lowest, with another gap and another ranking of the magnetic orders. In our tests, r²SCAN's volumes for metals with moments on uranium, plutonium or americium ran from 6% too small to 15% too large.", "The ground state's moments on protactinium are the spins alone, without the orbital moments that spin–orbit coupling brings. The real moments on protactinium, and their order, may be quite different, and in many such metals they vanish.", "DFT can miss strong correlation in the 5f bands of protactinium, so the real states at the Fermi level may be quite different.", "Without a U, r²SCAN+rVV10 can turn an insulating oxide or halide with moments into a metal.", "r²SCAN+rVV10 can give a metal moments that are too large, or that the real one lacks, and can choose the wrong order."], "caution": "The crystal's structure or ground state is in some doubt; see the notes after the results.", "values": {"band_gap_eV": 0.0, "sizes_of_the_largest_moments_within_atomic_spheres_μB": {"Pa": 0.91}}, "structure": {"cell": {"a": 6.967, "b": 13.302, "c": 7.237, "beta": 114.31}, "sites": [["Pa", "4g", 0, 0.146, 0], ["Te", "4i", 0.1347, 0, 0.3723], ["Te", "4i", 0.3838, 0, 0.1384], ["Cl", "8j", 0.206, 0.2193, 0.7629]], "relaxed_in": "r²SCAN+rVV10", "starting_structure": "a calculated one from the Alexandria database"}, "ground_state": {"method": "r²SCAN+rVV10", "program": "dft", "energy_above_hull_meV_per_atom": 28, "band_gap_eV": 0.0, "band_gap_with_spin_orbit_eV": 0.0, "magnetic_order": "antiferromagnetic", "kind_of_order_is_decided_in_this_method": false}, "notes_on_the_results": {"notes": ["The remaining notes are on the crystal's structure and ground state.", "The magnetic order is undecided, since the lowest states are too close to rank with confidence.", "In its magnetic order, a distortion strains the crystal by up to 0.2% and shifts atoms by up to 0.01 Å, which is averaged out in the structure that is given.", "Spin–orbit coupling takes the ground state's density of states at the Fermi level from 0.41 to 0.51 per eV per atom."]}, "run_times": {"this_property": ["HSE06 single point with band energies, 2 runs (20 atoms, 18 k-points, bands at 11 k-points, spin-polarised): 36 to 92 min each on 32 vCPUs (Intel Xeon).", "PBEsol+U single point, 3 runs (20 atoms, 6 k-points, spin-polarised): 25 to 91 s each on 4 vCPUs, summing to 2.5 min.", "PBEsol+U single point (20 atoms, 6 k-points, spin-polarised): 1.9 min on 16 vCPUs (Intel Xeon).", "PBEsol+U search for the lowest filling of the orbitals (20 atoms, 6 k-points, spin-polarised, light settings): 6.8 min on 4 vCPUs (Intel Xeon).", "Together these used 70 vCPU-hours."]}}